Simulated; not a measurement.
{"formula": "Pb4(BO3)2(SO4)", "space_group": "P2_1/c", "property": "the band gap in the modified Becke–Johnson potential, a semilocal stand-in for a hybrid", "method": {"name": "the mBJ potential, starting from the crystal as relaxed in r²SCAN", "program": "VASP 6.6.1", "run_in": "mBJ", "in_general": "Tran and Blaha's potential (2009) is made for gaps. It is self-consistent on the ground state's structure and magnetic order, without spin–orbit coupling. In our tests against measured gaps, it erred by 0.2 eV without bias for 29 common s–p semiconductors, where r²SCAN was 0.55 too low. mBJ averaged 0.7 too low for wide-gap insulators, 0.4 for empty d shells and 1.3 for copper(I). Open d shells can be far off. VASP gives the potential and its levels, and our own scripts find the band edges.", "caveats": ["The authors of mBJ fitted its two parameters to the measured band gaps of 23 solids, and this crystal may have been among them."]}, "values": {"band_gap_in_mBJ_in_eV": 4.34, "excess_of_the_least_direct_gap_over_the_band_gap_in_mBJ_in_eV": 0.15}, "structure": {"cell": {"a": 6.983, "b": 15.913, "c": 9.572, "beta": 109.64}, "sites": [["Pb", "4e", 0.0023, 0.1816, 0.4241], ["Pb", "4e", 0.138, 0.062, 0.7944], ["Pb", "4e", 0.35, 0.0682, 0.2014], ["Pb", "4e", 0.4535, 0.6718, 0.9118], ["B", "4e", 0.2044, 0.2447, 0.2267], ["B", "4e", 0.267, 0.5025, 1.0003], ["S", "4e", 0.289, 0.6326, 0.5109], ["O", "4e", 0.0594, 0.2015, 0.7439], ["O", "4e", 0.0925, 0.5961, 0.5051], ["O", "4e", 0.1819, 0.5095, 0.8475], ["O", "4e", 0.2316, 0.0676, 0.5736], ["O", "4e", 0.257, 0.2445, 0.1014], ["O", "4e", 0.2835, 0.1828, 0.3337], ["O", "4e", 0.2983, 0.7236, 0.5514], ["O", "4e", 0.3173, 0.624, 0.3649], ["O", "4e", 0.3904, 0.5667, 0.0764], ["O", "4e", 0.4569, 0.5898, 0.6287]], "relaxed_in": "r²SCAN", "starting_structure": "a measured one from the Crystallography Open Database"}, "notes_on_the_results": {"notes": ["Band gap in mBJ, by VASP, on the structure that r²SCAN gave: 4.34 eV, indirect, from the zone-boundary point k = (0, 0.5, 0.5) to Γ. The least direct gap is 4.49 eV, at Γ. Here k is in the reciprocal axes of the conventional cell.", "The potential's strength c, which follows from the cell's mean of |∇ρ|/ρ, is 1.40. Becke and Johnson's own potential has c = 1.", "Band gap in r²SCAN itself, by our DFT code in the ground state: 3.49 eV, indirect, from the zone-boundary point k = (0, 0.5, 0.5) to Γ."]}, "run_times": {"this_calculation": ["VASP, mBJ ground state and band-edge search (68 atoms, 12 k-points): 2.6 h on 16 vCPUs (AMD EPYC)."]}}